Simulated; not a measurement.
{"formula": "VMn2Co5", "space_group": "I4/mmm", "property": "plasma frequency and Fermi velocity", "method": {"name": "r²SCAN", "program": "The DFT code and BoltzTraP2 26.3.1", "known_error": "In our tests on 28 metals, its plasma frequencies missed the measured ones by 13% in the median and were mostly too high, most of all in the magnets Fe and FeSn, at 1.7 and 2.6 times the measured."}, "notes": ["BoltzTraP2 interpolated the bands from 187 irreducible k-points. The sums over the Fermi surface are at 300 K, without spin–orbit coupling. The plasma frequency is Drude's, unscreened. All electrons are taken to have one mean free path λ, which isn't calculated. Correlations that make electrons heavier are left out.", "These are the figures of the magnetic order that is given, and can change much with that order.", "The remaining notes are on the crystal's structure and ground state.", "r²SCAN puts the magnetic metals Cr, Fe and Co too low in energy beside many of their compounds, so one that has been made can seem unstable, most of all where that element is among its competing phases.", "r²SCAN can give a metal moments that are too large, or that the real one lacks, and can choose the wrong order."], "structure": {"cell": {"a": 4.049, "c": 11.524}, "sites": [["V", "2a", 0, 0, 0], ["Mn", "4e", 0, 0, 0.2508], ["Co", "2b", 0, 0, 0.5], ["Co", "8g", 0, 0.5, 0.1192]], "relaxed_in": "r²SCAN", "starting_structure": "a calculated one from the Alexandria database"}, "values": {"plasma_frequency_eV": 2.83, "rms_fermi_velocity_1e5_m_per_s": 2.44, "resistivity_times_mean_free_path_1e-16_ohm_m2": 15.9, "lowest_plasma_frequency_eV": 2.79, "highest_plasma_frequency_eV": 2.92, "resistivity_times_mean_free_path_along_best_axis_1e-16_ohm_m2": 15.6, "resistivity_times_mean_free_path_along_worst_axis_1e-16_ohm_m2": 16.1, "spin_polarisation_of_current_percent": 40}, "ground_state": {"method": "r²SCAN", "program": "dft", "energy_above_hull_meV_per_atom": 39, "magnetic_order": "ferrimagnetic"}, "notes_on_the_results": {"notes": ["The plasma frequency is 2.79 eV in the ab plane and 2.92 along c, with a root mean square of 2.83.", "The resistivity times λ is 16.1 × 10⁻¹⁶ Ω m² in the ab plane and 15.6 along c, with a harmonic mean of 15.9.", "The mean plasma frequency is 2.37 eV for the majority spin and 1.55 eV for the minority spin, which add in squares. In these sums the two spins have 0.39 and 0.22 states per eV and atom, with root-mean-square velocities of 2.56 and 2.20 × 10⁵ m/s. With one relaxation time, the current's spin polarisation is 40%, in favour of the majority spin."]}, "run_times": {"this_property": ["r²SCAN single point with band energies, 3 runs (8 atoms, 864 k-points, spin-polarised): from 14 s (bands at 87 k-points) to 41 s (bands at 320 k-points) on 16 vCPUs (Intel Xeon), summing to 79 s.", "BoltzTraP2, band interpolation and Boltzmann transport, 2 runs (8 atoms, 13 bands): 5 s (87 irreducible k-points) and 5 s (187 irreducible k-points) on 4 vCPUs (AMD EPYC).", "Together these used 22 vCPU-minutes."]}}